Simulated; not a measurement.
{"formula": "Zr2Rh5Sb", "space_group": "Pbam", "property": "electric field gradients and quadrupole couplings", "method": {"name": "r²SCAN", "program": "dft", "known_error": "In our tests on 74 crystals, 83 quadrupole couplings of various elements lay typically 10% from the measured ones, and within 25% four times in five, though small ones can be far off."}, "notes": ["The gradients are for atoms at rest. Vzz is the tensor's principal value of largest size. A coupling is the size of eQVzz/h, for the isotope's tabulated quadrupole moment Q (Stone, IAEA, INDC(NDS)-0833, 2021). A site's number counts its element's sites in the structure's order.", "Spin–orbit coupling is left out, which can move the gradients at and beside Sb. In our tests it moved some heavy elements' by next to nothing, and Bi's in Bi₂Se₃ by over half."], "caution": "Some of these results are doubtful; see the notes after them.", "values": {"sites": {"Zr": {"Vzz_1e21_V_per_m2": -2.8, "asymmetry": 0.07, "isotope": "91Zr", "quadrupole_coupling_size_MHz": 11.9, "highest_NQR_line_MHz": 3.57}, "Rh1": {"Vzz_1e21_V_per_m2": -5.99, "asymmetry": 0.85}, "Rh2": {"Vzz_1e21_V_per_m2": 4.04, "asymmetry": 0.66}, "Rh3": {"Vzz_1e21_V_per_m2": -6.07, "asymmetry": 0.36}, "Sb": {"Vzz_1e21_V_per_m2": 9.75, "asymmetry": 0.69, "Vzz_axis": "towards a neighbouring Rh", "isotope": "121Sb", "quadrupole_coupling_size_MHz": 128, "highest_NQR_line_MHz": 35.6}}}, "structure": {"cell": {"a": 5.638, "b": 11.031, "c": 4.12}, "sites": [["Zr", "4g", 0.1765, 0.1441, 0], ["Rh", "2b", 0, 0, 0.5], ["Rh", "4g", 0.199, 0.3882, 0], ["Rh", "4h", 0.0637, 0.7467, 0.5], ["Sb", "2d", 0, 0.5, 0.5]], "relaxed_in": "r²SCAN", "starting_structure": "a guess, made by putting other elements into another crystal's structure, and relaxing or resizing it with learned potentials"}, "ground_state": {"method": "r²SCAN", "program": "dft", "energy_above_hull_meV_per_atom": 0, "magnetic_order": "none"}, "notes_on_the_results": {"notes": ["By Löwdin's projections, Sb's p orbital along the axis of Vzz holds 1.10 electrons, and the two across it 1.15 each on average. These counts move charge from anions to cations, so they compare only between sites with like neighbours, and to about 0.03 electron. In our tests an imbalance of under 0.2 electron followed the gradient poorly.", "At Zr, Rh1, Rh2 and Rh3, a coarser mesh of k-points may change the gradient by up to a quarter, or by 0.04 × 10²¹ V/m² where it is small.", "Where the asymmetry is near 1, Vzz's sign and axis say little.", "The remaining notes are on the crystal's structure and ground state.", "The ground state's bands, in r²SCAN, touch or overlap only slightly, and that functional can close a real gap."]}, "run_times": {"this_property": ["r²SCAN single point with electric field gradients, 2 runs (16 atoms): 16 s (378 k-points) and 21 s (704 k-points) on 16 vCPUs (AMD EPYC).", "r²SCAN single point (16 atoms, 378 k-points): 15 s on 16 vCPUs (AMD EPYC).", "Together these used 14 vCPU-minutes."]}}